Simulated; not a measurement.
{"formula": "BaSnO3", "space_group": "Pm-3m", "property": "infrared spectrum", "method": {"name": "r²SCAN, from the harmonic vibrations at Γ and the Born charges", "program": "dft", "known_error": "In our tests of r²SCAN on 200 measured infrared and Raman lines of 41 crystals, half of the frequencies were within 1.6% and nine in ten within 7%, soft ones worst, but no intensity was compared with a measurement."}, "notes": ["By symmetry, the optical modes are 3T1u, seen in infrared spectra alone; and T2u, seen in neither.", "Only a few kinds of bond are examined in naming a mode's motion, so it may also stretch others.", "The lines are at their harmonic, transverse frequencies. Stability away from Γ wasn't calculated. Intensities are areas, averaged over directions and for a mole of the formula as it's written. A relative one has the largest as 100, and is null where symmetry forbids the line. Only the main shares of the kinetic energy are given.", "The values leave out spin–orbit coupling.", "The remaining notes are on the crystal's structure and ground state.", "The gap of an oxide of Zn, Cd, In or tetravalent Sn in r²SCAN is often half the real one."], "structure": {"cell": {"a": 4.131}, "sites": [["Ba", "1a", 0, 0, 0], ["Sn", "1b", 0.5, 0.5, 0.5], ["O", "3c", 0, 0.5, 0.5]], "relaxed_in": "r²SCAN", "starting_structure": "a calculated one from the Open Quantum Materials Database"}, "values": {"infrared_active_lines": 3, "strongest_line_cm-1": 247, "its_intensity_km_per_mol": 2074, "total_intensity_km_per_mol": 4039, "highest_polar_longitudinal_frequency_cm-1": 710, "lines": [{"frequency_cm-1": 132, "symmetry": "T1u", "relative_intensity": 17, "raman_active": false, "kinetic_energy": "Ba 55%, Sn 30%, O 15%"}, {"frequency_cm-1": 230, "symmetry": "T2u", "relative_intensity": null, "raman_active": false, "kinetic_energy": "O 100%"}, {"frequency_cm-1": 247, "symmetry": "T1u", "relative_intensity": 100, "raman_active": false, "kinetic_energy": "O 74%, Sn 26%"}, {"frequency_cm-1": 615, "symmetry": "T1u", "relative_intensity": 78, "raman_active": false, "kinetic_energy": "O 95%", "motion": "stretches Sn–O"}]}, "ground_state": {"method": "r²SCAN", "program": "dft", "energy_above_hull_meV_per_atom": 0, "magnetic_order": "none"}, "notes_on_the_results": {"notes": ["The Born charges, as means over directions and each element's atoms, are 2.74 for Ba, 4.44 for Sn and −2.39 for O. A line's dipole needn't follow from the mean Born charges, since their principal values run from −3.35 to −1.92 for O. A flat surface's strongest phonon polariton, at which the permittivity is −1, lies at 690 cm⁻¹, and most of its motion is that of lines of higher frequency than the one at 247 cm⁻¹.", "The remaining notes are on the crystal's structure and ground state.", "The crystal's relaxation began in space group Pnma with 20 atoms in the primitive cell, and ended within 0.03 Å of the higher symmetry of space group Pm-3m."]}, "run_times": {"this_property": ["r²SCAN DFPT Γ-point phonons, permittivity and Born charges with their ground state (5 atoms, 256 k-points, further k-points of its own for the field's response): 32 s on 4 vCPUs (AMD EPYC)."]}}